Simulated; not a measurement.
{"formula": "W2RuB2", "space_group": "P4/mnc", "property": "Bader charges", "method": {"name": "r²SCAN, with Bader's analysis of the density", "program": "our DFT code", "known_error": "In our tests on over 100 crystals, our DFT code's and VASP's mean charges of an element differed by 0.01 e in the median, and by about 0.3 e at most, in perchlorates, where our DFT code's match a calculation with all the electrons."}, "notes": ["A Bader charge is not an oxidation state: in a salt it's usually smaller, and in an alloy it also counts how the atoms share the space.", "Our own script averages the atoms' charges, and gives any maximum of the density on a bond between two like atoms of a non-metal or metalloid to those atoms.", "Electrons between the atoms, as in an electride, count as an atom's unless the density has a maximum there.", "The values leave out spin–orbit coupling."], "caution": "The crystal's structure or ground state is in some doubt; see the notes after the results.", "values": {"mean_charges_e": {"W": 1.02, "Ru": -0.41, "B": -0.81}, "mean_basin_volumes_Å3": {"W": 12.4, "Ru": 13.8, "B": 8.3}}, "structure": {"cell": {"a": 5.864, "c": 6.427}, "sites": [["W", "8h", 0.1572, 0.3081, 0], ["Ru", "4e", 0, 0, 0.2895], ["B", "8g", 0.1128, 0.6128, 0.25]], "relaxed_in": "r²SCAN", "starting_structure": "a calculated one from the Open Quantum Materials Database"}, "ground_state": {"method": "r²SCAN", "program": "our DFT code", "energy_above_hull_meV_per_atom": 5, "magnetic_order": "none"}, "notes_on_the_results": {"notes": ["The remaining notes are on the crystal's structure and ground state.", "The crystal lies 5 meV per atom above another structure of this formula, one built by analogy with a form of Mo₂RuB₂, in space group Pnnm."]}, "run_times": {"this_property": ["Our DFT code, r²SCAN single point with Bader charges (20 atoms, 392 k-points): 27 s on 16 vCPUs (Intel Xeon)."]}}